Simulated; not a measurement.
{"formula": "Y4ZnC2S", "space_group": "P-6m2", "property": "Bader charges", "method": {"name": "r²SCAN, with Bader's analysis of the density", "program": "our DFT code", "known_error": "In our tests on over 100 crystals, our DFT code's and VASP's mean charges of an element differed by 0.01 e in the median, and by about 0.3 e at most, in perchlorates, where our DFT code's match a calculation with all the electrons."}, "notes": ["Sites are numbered by element in the order of the structure's list, and are given only where an element's atoms differ by 0.05 e or more.", "A Bader charge is not an oxidation state: in a salt it's usually smaller, and in an alloy it also counts how the atoms share the space.", "Our own script averages the atoms' charges, and gives any maximum of the density on a bond between two like atoms of a non-metal or metalloid to those atoms.", "Electrons between the atoms, as in an electride, count as an atom's unless the density has a maximum there.", "The remaining notes are on the crystal's structure and ground state.", "r²SCAN can give a metal moments that are too large, or that the real one lacks, and can choose the wrong order."], "caution": "The crystal's structure or ground state is in some doubt; see the notes after the results.", "structure": {"cell": {"a": 3.674, "c": 13.855}, "sites": [["Y", "2g", 0, 0, 0.3637], ["Y", "2h", "1/3", "2/3", 0.1699], ["Zn", "1a", 0, 0, 0], ["C", "2i", "2/3", "1/3", 0.2662], ["S", "1d", "1/3", "2/3", 0.5]], "relaxed_in": "r²SCAN", "starting_structure": "a calculated one from the Open Quantum Materials Database"}, "values": {"mean_charges_e": {"Y": 1.79, "Zn": -1.09, "C": -2.3, "S": -1.46}, "charges_of_unlike_sites_e": {"Y1": 1.87, "Y2": 1.71}, "mean_basin_volumes_Å3": {"Y": 15.3, "Zn": 32.6, "C": 20.8, "S": 26.6}}, "ground_state": {"method": "r²SCAN", "program": "our DFT code", "energy_above_hull_meV_per_atom": 79, "magnetic_order": "antiferromagnetic", "kind_of_order_is_decided_in_this_method": false}, "notes_on_the_results": {"notes": ["The remaining notes are on the crystal's structure and ground state.", "The magnetic order is undecided, since the lowest states are too close to rank with confidence."]}, "run_times": {"this_property": ["Our DFT code, r²SCAN single point with Bader charges (16 atoms, 392 k-points, spin-polarised): 42 s on 16 vCPUs (AMD EPYC)."]}}